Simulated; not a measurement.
{"formula": "Rh2CrGe", "space_group": "I4/mmm", "property": "magnetic ground state among collinear orders", "method": {"name": "r²SCAN", "program": "dft", "known_error": "On metals of V to Ni other than oxides and halides in our tests, it told rightly whether a magnet has a net moment or is an antiferromagnet in 82 of 96, made strong magnets' net moments 14% too large on average, and gave moments to 13 of 22 that have no magnetic order. Its competing phases and elements may have used any of our builds. Put on one zero, their energies agreed within 0.13 meV per atom in nine of ten, but about one magnetic run in fifty ended in another state."}, "notes": ["The moments are spins alone, and a site's is that within a sphere whose radius is about 0.4 of its atom's shortest bond.", "Plain r²SCAN's moments in the antiferromagnetic metals that we tested were about right where the measured ones are large, but 1 to 2 μB too high where those are about 2 μB or less. Plain r²SCAN also gives moments, small or large, to many metals that have no magnetic order."], "caution": "Some of these results are doubtful; see the notes after them.", "structure": {"cell": {"a": 3.938, "c": 7.015}, "sites": [["Rh", "4d", 0, 0.5, 0.25], ["Cr", "2a", 0, 0, 0], ["Ge", "2b", 0, 0, 0.5]], "relaxed_in": "r²SCAN", "starting_structure": "a calculated one from the Alexandria database"}, "values": {"magnetic_order": "antiferromagnetic", "kind_of_order_is_decided_in_this_method": true, "net_moment_μB_per_formula_unit": 0.0, "site_moments_μB": {"Cr": [2.85, -2.85], "Ge": [0.07, -0.07]}, "list_of_orders": [{"order": "the ground state's order (spins opposed in none of the Cr–Cr pairs at 3.94 Å, all at 4.47 Å and none at 6.98 Å)", "energy_meV_per_magnetic_atom": -188}, {"order": "spins opposed in half of the Cr–Cr pairs at 3.94 Å, 3/4 at 4.47 Å and none at 6.98 Å", "energy_meV_per_magnetic_atom": -131}, {"order": "spins opposed in half of the Cr–Cr pairs at 3.94 Å, half at 4.47 Å and all at 6.98 Å", "energy_meV_per_magnetic_atom": -112}, {"order": "spins opposed in half of the Cr–Cr pairs at 3.94 Å, half at 4.47 Å and none at 6.98 Å", "energy_meV_per_magnetic_atom": -111}, {"order": "spins opposed in all of the Cr–Cr pairs at 3.94 Å, half at 4.47 Å and none at 6.98 Å", "energy_meV_per_magnetic_atom": -88}, {"order": "parallel spins", "energy_meV_per_magnetic_atom": 0}]}, "ground_state": {"method": "r²SCAN", "program": "dft", "energy_above_hull_meV_per_atom": 0}, "notes_on_the_results": {"notes": ["By their coarse meshes of k-points, the list's energies can be several meV off.", "Spins are parallel out to 3.94 Å, and opposed in all of the Cr–Cr pairs at 4.48 Å and in none at 5.57 Å. The spins form alternating (001) layers, 3.5 Å apart.", "This is the lowest state found from nine collinear starts. The list's distances and energies, per Cr, are from rougher runs with fewer k-points, on the structure relaxed from parallel spins. With the two compared states relaxed and with the full k-points, this state lies 193 meV per Cr below parallel spins. The list leaves out further states, from −92 up."]}}